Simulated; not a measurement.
{"formula": "LaZr2F11", "space_group": "Ibam", "property": "band gap", "method": {"name": "HSE06, without phonons or spin–orbit coupling, but for the values that name the coupling", "program": "dft"}, "notes": ["HSE06's band edges were sought on its k-mesh, at points where the ground state's bands lie at or near their edges, and where its own levels pointed to a narrower gap. So a place that symmetry doesn't fix is usually taken from those bands, and is only rough.", "Coordinates of k are in the reciprocal axes of the conventional cell."], "structure": {"cell": {"a": 7.811, "b": 10.144, "c": 11.139}, "sites": [["La", "4a", 0, 0, 0.25], ["Zr", "8j", 0.1317, 0.3195, 0], ["F", "4d", 0.5, 0, 0], ["F", "8j", 0.1306, 0.7197, 0], ["F", "16k", 0.1027, 0.1869, 0.1353], ["F", "16k", 0.2371, 0.0772, 0.3725]], "relaxed_in": "r²SCAN", "starting_structure": "a calculated one from the Materials Project"}, "values": {"band_gap_eV": 8.3, "gap_type": "indirect, but nearly direct", "valence_top_at": "near k = (0.22, 0, 1)", "conduction_bottom_at": "Γ", "least_direct_gap_eV": 8.32, "least_direct_gap_at": "zone-boundary point k = (0, 0, 1)", "band_gap_with_spin_orbit_eV": 8.29}, "ground_state": {"method": "r²SCAN", "program": "dft", "energy_above_hull_meV_per_atom": 11, "band_gap_eV": 6.72, "magnetic_order": "none"}, "notes_on_the_results": {"notes": ["The gap with spin–orbit coupling is HSE06's, less the 0.01 eV that the coupling takes from the gap in r²SCAN on this structure."], "on_the_method": {"known_error": "In our tests on 19 halides to which it gave over 6 eV, HSE06 was 2 eV narrower than the measured gap on average."}}, "run_times": {"this_property": ["HSE06 single point with band energies (28 atoms, 16 k-points, bands at 1 k-point): 20 s on 16 vCPUs (AMD EPYC).", "r²SCAN+SOC single point with band energies (28 atoms, 3×3×3 k-mesh, with a search for the band edges over many further k-points): 17 s on 16 vCPUs (AMD EPYC).", "Together these used 9.9 vCPU-minutes.", "Of these, the runs added for a study of the band edges with spin–orbit coupling (methods run: r²SCAN+SOC) used 4.5 vCPU-minutes.", "A calculation may also rest on runs that weren't added for it."]}}